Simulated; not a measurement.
{"formula": "Cs2ZnV3F12", "space_group": "R-3m", "property": "band gap", "method": {"name": "HSE06, without phonons or spin–orbit coupling", "program": "dft", "known_error": "In our tests HSE06 and r²SCAN disagreed on which magnets are half-metals, as on Co₂MnSi and Co₂FeSi, and we have no test of one spin's gap against measurement."}, "notes": ["HSE06 exaggerates a metal's splitting of the spins, and can make a half-metal of one that really has no such gap, or no moments.", "The calculation keeps the crystal's symmetry, so it could miss a gap that needs orbitals or charges to order, or atoms to pair.", "The remaining notes are on the crystal's structure and ground state.", "r²SCAN+U can choose the wrong magnetic order, or give one to a crystal that really has none."], "caution": "The crystal's structure or ground state is in some doubt; see the notes after the results.", "values": {"band_gap_eV": 0.0, "gap_of_one_spin_eV": 8.43, "sizes_of_the_largest_moments_within_atomic_spheres_μB": {"V": 1.78}}, "structure": {"cell": {"a": 7.417, "c": 18.008}, "sites": [["Cs", "6c", 0, 0, 0.3744], ["Zn", "3a", 0, 0, 0], ["V", "9d", 0.5, 0, 0.5], ["F", "18h", 0.1305, 0.8695, 0.1863], ["F", "18h", 0.1326, 0.8674, 0.9392]], "relaxed_in": "r²SCAN+U (U = 1 eV on V)", "starting_structure": "a calculated one from the Alexandria database"}, "ground_state": {"method": "r²SCAN+U", "program": "dft", "energy_above_hull_meV_per_atom": 4, "band_gap_eV": 0.0, "magnetic_order": "ferromagnetic", "kind_of_order_is_decided_in_this_method": false}, "notes_on_the_results": {"notes": ["The bands touch, cross or nearly do, so any gap is under 0.05 eV.", "The band edges aren't followed once the gap has closed, so how far the bands overlap or have crossed is unknown.", "It is a half-metal in HSE06: the minority spin has a gap of 8.43 eV, with the Fermi level about 5.8 eV above the gap's lower edge.", "In r²SCAN+U it is a half-metal too.", "The remaining notes are on the crystal's structure and ground state.", "The magnetic order is undecided, since the lowest states are too close to rank with confidence.", "The ground state's Fermi level lies about 0.2 eV above a gap of about 0.5 eV, with 1 electron between them for every 18 atoms, and about 0.2 eV below a gap of about 2.2 eV, with 2 holes between them for every 18 atoms.", "The crystal comes out as a metal with its U, which suits insulators: a U favours moments, and an order of charges or orbitals that would open a gap can be missed."]}, "run_times": {"this_property": ["HSE06 single point with band energies, 3 runs (18 atoms, 4×4×4 k-mesh, spin-polarised): from 35 s (bands at 1 k-point) to 1.8 min (bands at 8 k-points) on 16 vCPUs, summing to 3.2 min.", "HSE06 single point with band energies (18 atoms, 4×4×4 k-mesh, bands at 1 k-point, spin-polarised): 36 s on 32 vCPUs (Intel Xeon).", "PBEsol+U single point, 2 runs (18 atoms, 2×2×2 k-mesh, spin-polarised): 8 to 10 s each on 4 vCPUs (Intel Xeon).", "PBEsol+U search for the lowest filling of the orbitals (18 atoms, 2×2×2 k-mesh, spin-polarised, light settings): 3.8 min on 4 vCPUs (Intel Xeon).", "Together these used 87 vCPU-minutes."]}}